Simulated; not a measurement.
{"fragment": "SiSiSi", "formula": "Si3", "face": "Ir(211)", "about": "Part of a survey of atoms and small clusters of C, B, Si and P, some with N or O, which a precursor or co-reactant might leave in the thermal atomic layer deposition of Ir on itself. The slab was cut from the crystal at rev-vdW-DF2's lattice (a = 3.859 Å), and is 8.5 Å thick, with its lowest 50% of atoms held. It has (111) terraces three atoms wide, between (100) steps. In rev-vdW-DF2's tests of this slab with Cl, CO and an adatom, a finer k-mesh than the energies' moved an energy of adsorption by up to 0.008 eV (0.4%), a wider cell (where the site was the same) by 0.009 eV (0.5%), and more held layers by 0.02 eV (1.2%), where the percentages are of those energies' mean size.", "method": "Plane-wave PAW DFT. rev-vdW-DF2 made the structures and vibrations, from starts that learned potentials proposed, and r²SCAN+rVV10, optB88-vdW and RPBE are single points on those structures. optB88-vdW is close kin to rev-vdW-DF2, so their agreement shows little, and RPBE has no dispersion, so it binds large fragments too weakly. A star marks what is adsorbed. Each fragment is alone in its cell on a clean face, where a film that grows is crowded and rough. Energies are electronic, with no zero-point energy unless they say so. The slab is Ir72, with its lowest 36 atoms held, in a cell of 1.09 nm² by 22.5 Å, with a dipole correction. Its k-mesh is 2×2 shifted for structures and 3×3 shifted for energies, which are extrapolated from a Gaussian smearing of 0.2 eV. Each energy had a search for lower electronic states. rev-vdW-DF2's also tested for a magnet, and the other methods have spin only where it found one. Free molecules and solids were relaxed in rev-vdW-DF2 too, in cells and meshes of their own, and each method has one cutoff for them and the slab. Atoms count as bonded within 1.22 times the sum of their covalent radii plus 0.1 Å, and hollows of different stacking aren't told apart. Wavenumbers are with the slab held still, so by the reduced mass the stretch of a bond to one of its atoms is too low, by up to about half where that atom is much the lighter.", "search": "The learned potential PET-MAD relaxed 112 starts, which were made by docking it at random sites. It then tried 64 changes to the lowest. Another learned potential relaxed 144 more starts. DFT relaxed 2 of the proposed structures.", "known_errors": ["Against 9 binding energies of H, O and small molecules on Ru, Rh and Ir, derived from measurements, the mean absolute error was 0.33 eV (29% of the mean size) in rev-vdW-DF2, 0.49 (43%) in r²SCAN+rVV10, 0.33 (29%) in optB88-vdW and 0.29 (25%) in RPBE. In rev-vdW-DF2, all of them were too strong. RPBE's error is mostly that of NH₃ and two alkanes, which it binds too weakly or not at all. In rev-vdW-DF2, 7 differences between them of over 0.2 eV (0.61 on average) were 25% off, and 100% had the right sign. So rev-vdW-DF2 missed our pass mark (0.2 eV and 25%, with differences under 50% off and 85% right in sign). Trends between faces are barely tested. No measured case had a halogen, a precursor or a large ligand, or was on Mo or a compound.", "No measured case had B, Si, P, a bare cluster or a C–C scission, and the error in an energy of formation grows with each atom.", "A random 75 early fragments were searched again, about three times as hard and from another seed. In rev-vdW-DF2 that found a state over 0.1 eV lower (3% of a mean formation energy) in 6 of them, by at most 0.8 eV. The larger ones among them had had about 50 to 65 starts on PET-MAD, where later ones have 112."], "first_starts_that_became_something_else_on_PET-MAD": {"3 Si*": 52, "Si2* + Si*": 25}, "formation_energy_eV": {"reaction": "3 SiH4(g) → SiSiSi* + 6 H2(g)", "rev-vdW-DF2": -6.51, "r²SCAN+rVV10": -7.0, "optB88-vdW": -5.85, "RPBE": -5.4, "range": "1.60 eV, 26% of their mean size (1.15 eV without RPBE)", "signs": "agree"}, "formation_energy_per_atom_eV": {"rev-vdW-DF2": -2.17, "r²SCAN+rVV10": -2.33, "optB88-vdW": -1.95, "RPBE": -1.8}, "in_rev-vdW-DF2": {"bonded": "Si to 5 Ir (×3)", "bonds_to_the_slab_Å": {"Si1–Ir(s)": [2.39, 2.49, 2.55, 2.56, 2.62], "Si2–Ir(s)": [2.48, 2.48, 2.53, 2.53, 2.56], "Si3–Ir(s)": [2.39, 2.49, 2.55, 2.56, 2.62]}, "own_bonds_Å": {"Si1–Si2": 2.89, "Si2–Si3": 2.89}, "bader_charge_e": 2.25, "bader_charges_e": {"Si1": 0.76, "Si2": 0.73, "Si3": 0.76}, "work_function_eV": {"clean": 5.53, "with_it": 5.41}, "d_band_centre_of_the_bonded_atoms_when_clean_eV": -2.12, "largest_move_of_a_slab_atom_Å": 0.18, "wavenumbers_cm-1": "189 210 218 220 235 254 263 296 297", "poses_and_their_eV_above_it_on_the_structures_mesh": [["Si to 5 Ir (×3)", 0.0], ["Si to 3 Ir (×2); Si to 4 Ir", 1.54]], "structure_Å": "Si1 0.00 0.00 0.58; Si2 -2.19 1.88 0.59; Si3 -4.47 3.65 0.58; Ir(s) -1.05 1.10 -1.47; Ir(s) 1.11 -0.66 -1.43; Ir(s) 1.37 1.91 -0.57; Ir(s) -0.38 -2.40 0.04; Ir(s) -2.44 -0.59 0.09; Ir(s) -3.18 2.84 -1.47; Ir(s) -0.74 3.65 -0.56; Ir(s) -4.56 1.15 0.09; Ir(s) -5.34 4.60 -1.43; Ir(s) -2.88 5.38 -0.57; Ir(s) -6.74 2.80 0.04"}, "doubts": ["Some of these results are doubtful; see the notes after them."], "notes_on_the_results": {"doubts": ["It has Si and Si 2.89 Å apart, well beyond a single bond, so they're neighbours with at most a weak bond, and parting them may be no more than a hop."]}, "run_times": ["a search for a fragment's poses with the learned potential PET-MAD (75 atoms): 639 s on 16 vCPUs (Intel Xeon).", "relaxations with a learned potential, and not DFT (75 atoms): 25 s on one shared H100.", "rev-vdW-DF2 relaxation of a slab, 3 runs (72 to 75 atoms): 37 to 121 s each on 16 vCPUs (AMD EPYC, Intel Xeon).", "rev-vdW-DF2 single point on a slab, with a search for lower electronic states, 3 runs (72 to 75 atoms): 26 to 304 s each on 16 vCPUs (AMD EPYC).", "r²SCAN+rVV10 single point on a slab, with a search for lower electronic states, 2 runs (72 to 75 atoms): 165 to 235 s each on 16 vCPUs (AMD EPYC, Intel Xeon).", "optB88-vdW single point on a slab, with a search for lower electronic states, 2 runs (72 to 75 atoms): 40 to 171 s each on 16 vCPUs (AMD EPYC, Intel Xeon).", "RPBE single point on a slab, with a search for lower electronic states, 2 runs (72 to 75 atoms): 37 to 47 s each on 16 vCPUs (AMD EPYC).", "rev-vdW-DF2 force constants of an adsorbate by finite differences in the DFT code (75 atoms): 611 s on 16 vCPUs (Intel Xeon)."]}